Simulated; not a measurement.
{"material": "amorphous Ge₃₇Te₃₄Se₂₉", "family": "selector and phase-change alloys", "design": {"base": "Se", "second": "Ge", "second_percent": 37, "third": "Te", "third_percent": 34, "fourth": null, "fourth_percent": 0}, "nominal_atomic_percent": {"Ge": 37.0, "Se": 29.0, "Te": 34.0}, "method": "A learned potential (a NEP) cooled 6 melts of about 100 atoms (starting temperature 1200 K) at 0.7 K/ps, under 0.3 GPa, and another, PET-MAD, annealed them. r²SCAN+rVV10 then relaxed each glass's atoms and volume at 0 K. The melts were cooled under a load, which was chosen to bring six trial glasses near their measured densities. So fast a quench leaves more disorder than a real glass has, and the composition may really crystallise or unmix. VASP then calculated the cells in r²SCAN+rVV10 at one k-point, without spin. A cell counts as relaxed if no force is over 0.15 eV/Å. A learned potential proposes how the ions follow a strain or a field, and directions in which it slides are pinned. That can leave one cell's modulus a fifth too high. The moduli are Voigt's averages, an upper bound. Neighbours are counted within 0.4 Å of the sum of their covalent radii but not across four-membered rings, and their means are over the atoms. The mean bond length averages each kind of bond's median. The formation energy is from the elements' crystals and molecules, whose runs had their own cutoff and k-meshes, with no correction. The electrons' responses are plain r²SCAN's. The spectrum is of independent electrons on a finer mesh, with the empty bands raised by HSE06's shift. Tauc's line is fitted where α is 100,000 to 400,000 per cm. The index is at 1550 nm, from that spectrum alone. The index leaves out the defects' absorption, below the Tauc gap or under 0.25 eV in r²SCAN. A nearly gapless cell's index can be a fifth from the others'.", "check_against_measurements": {"summary": "Against measurements on chalcogenide films and glasses, this method's mean error, and its root-mean-square error in a change, were: density 3% low and 4% (32 cases, and 1 with no value); Young's modulus 14% low and 20% (32 cases); index 7% high and 11% (18 cases); dielectric constant κ 4% high and 24% (8 cases, and 2 with no value); Tauc gap 22% low and 29% (27 cases). Over amorphous materials of all sorts, they were 1% high and 2% for 50 bond lengths, and 1% high and 13% for 53 coordination numbers. Between like materials the Tauc gap did no better than predicting no change. There were too few cases to judge dielectric constant κ. No formation energy or thermal conductivity was compared.", "properties": {"density": {"bar": "met", "least_change_taken_as_resolved": "10%"}, "Young's modulus": {"bar": "missed, with an error in a change of 20%, against a bar of 13% and 44% for predicting no change", "least_change_taken_as_resolved": "22%"}, "refractive index": {"bar": "missed, with an error in a change of 11%, against a bar of 3.5% and 22% for predicting no change", "least_change_taken_as_resolved": "13%"}, "mean bond length": {"bar": "missed, with an error in a change of 2.7% among films, against a bar of 2% and 22% for predicting no change", "least_change_taken_as_resolved": "4%"}, "mean coordination number": {"bar": "missed, with an error in a change of 13% (15% among films), against a bar of 10% and 69% for predicting no change", "least_change_taken_as_resolved": "17%"}}, "failed": {"Tauc gap, between like materials": "an error in a change of 29%, against a bar of 9% and 24% for predicting no change"}}, "remarks": ["Tauc's line is fitted to the cells' mean r²SCAN spectrum of independent electrons, raised by that much, where α is 100,000 to 400,000 cm⁻¹."], "density_g_per_cm3": {"mean": 4.88, "standard_error": 0.037, "cells": 6}, "youngs_modulus_gpa": {"mean": 20.368, "standard_error": 0.578, "cells": 6}, "refractive_index": {"mean": 3.496, "standard_error": 0.064, "cells": 4}, "static_dielectric_constant": {"mean": 17.569, "standard_error": 0.761, "cells": 4}, "tauc_gap_ev": {"mean": 0.827, "standard_error": 0.034, "cells": 4}, "mean_coordination": {"mean": 2.733, "standard_error": 0.011, "cells": 6}, "mean_bond_length_angstrom": {"mean": 2.533, "standard_error": 0.008, "cells": 6}, "formation_energy_ev_per_atom": {"mean": -0.061, "standard_error": 0.002, "cells": 6}, "reuss_lower_bound_on_youngs_modulus_gpa": 18.807, "neighbours": {"Ge": {"Ge": {"number": 0.378, "median_distance_angstrom": 2.539}, "Se": {"number": 1.635, "median_distance_angstrom": 2.4}, "Te": {"number": 1.676, "median_distance_angstrom": 2.635}}, "Se": {"Ge": {"number": 2.086, "median_distance_angstrom": 2.4}, "Te": {"number": 0.029, "median_distance_angstrom": 2.565}}, "Te": {"Ge": {"number": 1.824, "median_distance_angstrom": 2.635}, "Se": {"number": 0.025, "median_distance_angstrom": 2.565}, "Te": {"number": 0.373, "median_distance_angstrom": 2.805}}}, "spectrum": {"note": "Near and below the gap it includes the defect states that so fast a quench leaves.", "photon_energy_ev": [0.3, 0.8, 1.3, 1.8, 2.3, 2.8, 3.3, 3.8], "epsilon_2": [0.0, 0.285, 3.446, 6.336, 8.538, 9.333, 9.607, 10.119]}, "notes_on_the_results": {"remarks": ["HSE06's highest filled and lowest empty levels at Γ, which may be a defect's, lie 1.02, 0.91, 1.10, 0.79 eV apart in the cells. It puts the six levels on each side of the gap 0.38 eV further apart, on average, than r²SCAN does.", "The cells' own indices are 3.462, 3.551, 3.332, 3.633, and those cells' mean density is 4.904 g/cm³."]}, "run_times": ["melt and quench on a learned NEP in LAMMPS, and an anneal on PET-MAD-S 1.6, 6 runs (100 atoms): 990 to 1,355 s each on 4 vCPUs (AMD EPYC).", "r²SCAN+rVV10 relaxation in VASP, 6 runs (100 atoms): 687 to 1,563 s each on 16 vCPUs (AMD EPYC).", "r²SCAN response to a field in VASP, 4 runs (100 atoms): 2,495 to 4,052 s each on 16 vCPUs (AMD EPYC).", "r²SCAN+rVV10 force constants in VASP, 4 runs (100 atoms): 489 to 977 s each on 16 vCPUs (AMD EPYC).", "r²SCAN+rVV10 elastic constants in VASP, 6 runs (100 atoms): 946 to 1,391 s each on 16 vCPUs (AMD EPYC).", "HSE06 levels in VASP, 4 runs (100 atoms): 191 to 345 s each on 16 vCPUs (AMD EPYC, Intel Xeon).", "r²SCAN optical spectrum in VASP, 4 runs (100 atoms): 418 to 891 s each on 16 vCPUs (AMD EPYC)."]}